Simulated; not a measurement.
{"film": "TiN", "face": "TiN(100)", "precursor": "TiI4", "co_reactants": ["N2H4"], "about": "A calculated cycle of thermal atomic layer deposition (ALD), in growth on one face of the film itself, so it says nothing of nucleation on another material. Its values are calculated, and use a measurement only where they say so. The precursor and the process may never have been tried, and volatility wasn't calculated. * marks an adsorbed species, (g) a gas and (s) a solid. Formulas show which atoms are joined, and no multiple bonds.", "caveat": "In rev-vdW-DF2's tests of this slab with Cl, CO and an adatom, a finer k-mesh than the energies' moved an energy of adsorption by up to 0.03 eV (1.4%), a wider cell (where the site was the same) by 0.010 eV (0.5%), and more held layers by 0.12 eV (6.2%), where the percentages are of those energies' mean size. Its low work function can bring the program's warning of density in the vacuum, but 7.5 Å more vacuum moved the energies of NH₃, NH₂ and Br by under 0.001 eV (0.1% of their binding). Vibrations are taken on a rigid slab, so by the reduced mass the stretch of a bond to one of its N, other than H's, can be a quarter or more too low.", "series": ["Thermal ALD on TiN(100) with N2H4, in which the metal's precursor changes", "Thermal ALD on TiN(100) from TiI4, in which the co-reactant changes", "Thermal ALD from TiI4 and N2H4, in which the film or its face changes"], "conditions": "TiI4 at 10 Pa for 2 s, then N2H4 at 100 Pa for 10 s, each followed by 5 s in vacuum.", "method": {"slab": "The slab was cut from the crystal at rev-vdW-DF2's lattice (a = 4.230 Å), and is 6.4 Å thick, with its lowest 50% of atoms held and N and Ti outermost. In rev-vdW-DF2 it had the lowest surface energy of 6 endings with the film's own formula, of 6 low-index faces that aren't polar, each in its smallest cell.", "dft": "Plane-wave PAW DFT in our DFT code. Each adsorbed fragment and each step was calculated alone on a slab about 11 to 14 Å wide. Learned potentials proposed poses and paths, and rev-vdW-DF2 gave the structures and the adsorbates' harmonic vibrations. r²SCAN+rVV10, optB88-vdW and RPBE are single points on those. optB88-vdW is close kin to rev-vdW-DF2, so their agreement shows little. RPBE has no dispersion, and can leave a molecule unbound on those structures, which acts as a false barrier to its landing, so its kinetics means little for bulky precursors.", "network": "The steps were listed by rule: the loss of each ligand, the scissions of small fragments, chosen transfers of H and of ligands, and the ways to volatile products. A step outside that list may be faster. A metal complex or silane that any of our cycles doses is taken only in the pose in which it lands, even where a step makes it on the face. Some have a form that is lower by 0.2 to about 2 eV, so such a step can be far too slow. On a nitride the metal can also take one NH3, or a fragment of it, which may have fewer H as ligands leave. It keeps that while its other ligands leave in one assumed order. The metal and its N then join a nitride as at a kink, bare or with one adsorbed O, or in the further run with one halogen, and nitrides can grow in every run. No N bridges two adsorbed metal atoms, and the slab's own N can be bonded to, but leaves only by way of the solid. An amine or a hydrazine gives the metal N only by breaking on the face. For crowding, species with only N, H and the metal count as a co-reactant's, whichever reactant brought their N.", "rates": "Harmonic transition-state theory, on the adsorbates' own modes less a saddle's lowest, with those under 50 cm⁻¹ raised to that, and ideal gases with their full entropy. There's no tunnelling, and equivalent paths count once. Diffusion and a molecule's landing in its adsorbed state are assumed to have no barrier. An atom joins or leaves a solid, with no barrier, as a bare adatom. On a flat face a lone one usually lies well above the solid, so the last ligand may leave more easily at a real step or island. A metal atom can also do so with one of the face's O, as at a kink, and in a further run with one halogen. Either can give etching, which may or may not be real. Where DFT's layers of a compound film's own elements, or of Al or Zn, gather into islands, atoms also pass straight between those and the solids, which can speed etching as well as growth, though a step's values are a lone adatom's. Other atoms first have to leave theirs.", "simulation": "Our own mean-field rate equations, with 15 sites a nm² and nothing fitted to measurements, ran from the clean face for up to 100 cycles. Residues can go on building up for thousands, so even a growth that isn't marked as still changing may later fall, or stop. By-products never return, one with a metal, Si or B but no C or H leaves no faster than its vapour pressure in that functional allows (where it isn't also a reactant, and the calculated solids and 100 Pa of O2 can make it up; RPBE's is often many powers of ten above the others', and can give false etching), and the face keeps its structure. In a cycle, residues stay on top and block the face, and a solid that their chemical potentials favour is only noted. The precursor was also run by itself, on the steps that all its cycles on this face share, and once more with its metal's carbides, nitrides, oxides and phosphides free to grow and one atomic layer of the film within reach. Any carbon of its own can also become graphite, with no barrier, in a third such run, and in no other. In those three its own O, and its N except on a nitride, are crowded as its other fragments are. No other solid has a surface of its own, so the model can miss the growth of an oxide that ends a real window. The cycles ended sooner only where they repeated exactly, or were very slow to integrate. Any others are marked as still changing if their deposit varied by over 5% plus 0.005 atoms a nm² in the last 30, unless they swing. A swing's mean can depend on the time steps. The metal and each calculated compound of the film's two elements can grow, with no barrier to nucleation or to mixing, though a bare metal atom reaches a compound only through its pure solid, and one atomic layer of the earlier film can react in each cycle, or in the whole of a reactant's run by itself. Many windows rest on that depth. Bare foreign adatoms that are under 1e-20 a site name no solid, unless the face also holds islands of them, or bare carbon chains. A gas whose solids weren't calculated is assumed to have another halide's vapour pressure: TiI3 takes TiBr3's. In rev-vdW-DF2 at 300 °C, 37 pairs of one metal's like chlorides, bromides and iodides, of which at least one was under 100 Pa, differed by a mean 0.8 powers of ten (6% of the free energy of vaporisation), and Mo's and Rh's fluorides by up to 4.", "crowding": "A fragment's binding weakens as in DFT's layers of it, or of one with the same two or more atoms other than H, and steeply beyond the densest, which a small cell can make too sharp for a large ligand. Any other, and NH3, is raised by the layer's spreading pressure times its van der Waals footprint, and if it's volatile by at most its binding. Any attraction in DFT's layers is left out, unless single atoms gather into islands. A gas with a calculated vapour pressure counts as volatile above 1e-4 Pa, a sharp switch that can itself start or stop the growth. Only this cycle's own layers lend their curves, so another cycle on this face may crowd the same fragment differently. A molecule that may lie on top of the layer takes almost no room, so one that evaporates slowly can pile up past a layer. A metal complex's saddle is raised as its reactants are, and any other by the mean of its two sides. There are no hydrogen bonds between unlike species, so NH3 and H2O are hindered too much. In 5678 of our rev-vdW-DF2 calculations of a fragment or a saddle in a layer of another, made after this rule was chosen, the mean rise was 0.52 eV, and 0.80 eV by this rule, whose mean error was 0.50 eV (77% of the rises' mean size). 40% of those layers were of O, CO, Cl or F, and 75% on pure metals. A full layer can jam, since a step's products need their whole size in it, which can give a false lack of growth. Growth can be very sensitive to those sizes: making one residue 7% smaller cut one cycle's a hundredfold, and giving fragments that differ only in H their own sizes, in place of one, moved some onsets by over 200 K, in several functionals alike. The model also assumes that H crowds only H, that bare metal atoms crowd only each other, that a co-reactant's own O, N, halogen, Si, B, Al or Zn species crowd only each other (but for O beside a halide or oxide precursor), and that all the rest crowd each other. In DFT's layers those groups do crowd each other. The assumption stands in for a real layer's defects and for reactions on top of it, so the groups' amounts can add up to more than a real face holds. One further run has a single group."}, "checks_against_measurements": ["This model missed our pass mark against published processes (70% of each outcome right, and temperatures within 50 K, better than guessing their median and 75% in order). So did an earlier version, whose cases guided its changes. It ran at its own doses, on flat faces, and is fitted to no case, but wasn't built blind to any. Growth counted, self-limited or not, at any temperature that the paper tried, unless one foreign solid stayed favoured. The figures are rev-vdW-DF2's. Its new cases are too few for a pass. Of 6 processes that grew the metal, it grew it in 3, but all of those are just old cases with one more dose. In 6 that grew an oxide or a nitride, it grew no metal, but nothing else either. For 7 precursors, its temperatures of decomposition were a mean 219 K from the published ones (42% of the absolute temperature; +162 K with its sign), or 120 K (23%; +40 K) if their carbon can become graphite, against 85 K for guessing their median. Many of the published ones are only upper bounds, and one is disputed. On the old cases, which are no test of the changes, it grew the metal in 19 of the 24 that did (RPBE in 4, and rev-vdW-DF2 in 2 if every adsorbate crowds every other), and wrongly in 3 of the 11 that didn't. It was off by 78 K (16%; +58 K) in 18 lowest reported temperatures of growth, against 47 K for guessing, and by 267 K (50%; +255 K) in 8 of decomposition, or 126 K (24%; +37 K) with graphite, against 86 K. Temperatures outside 50 to 650 °C count as those ends, and without graphite 9 of the 15 precursors didn't decompose below 650 °C. Most of the processes that grew the metal burn the ligands of Ru, Rh or Ir, and none confirms the model's growth from a chloride, or of a silicide or an aluminide.", "The model also missed our pass mark on published processes for Co, Cu, Ni, Pt, W and four nitrides, with no silicide or aluminide among them. They were listed beforehand, but the model was then changed after runs on closely related cycles, and a few weren't calculated. In rev-vdW-DF2 it grew the metal in 13 of 15 that did (7 if every adsorbate crowds every other, and 4 in RPBE), though two of those were only a Cu precursor's own decomposition. The count stayed at 13 until more of nitrogen's steps were added, which made it 14, but that came after these results had been seen, so the gain is no test. It grew the metal in just 2 of 12 more that had been set aside as poorer tests. It grew a conducting nitride in 2 of 10 that did, and only from 450 °C. Of 28 that gave an oxide, another nitride or nothing, it wrongly grew the conductor in 11 (4 with that crowding), and nothing in 14. With O₂ or O₃ as the only co-reactant, all 12 processes of Co, Cu, Ni and W really gave oxides, but it gave the metal in 7. It was off by a mean 122 K (23% of the absolute temperature; +89 K with its sign) in 11 lowest reported temperatures of growth, most of all on the nitrides, against 79 K for guessing their median. In 11 temperatures of decomposition, many only bounds and none on Cu or Ni, it was off by 264 K (51%; +264 K), or 135 K (26%; +84 K) with graphite, against 66 K. Those figures count as 650 °C the 2 that didn't grow below that, and the 7 that didn't decompose (1 with graphite).", "Against the tabulated enthalpies of 26 whole reactions of 12 precursors (halides, carbonyls and RuO₄), for each molecule of precursor, the mean absolute error was 1.57 eV (47% of the mean size) in rev-vdW-DF2, 1.59 (47%) in r²SCAN+rVV10, 1.94 (57%) in optB88-vdW and 1.76 (52%) in RPBE. Every one was too far uphill in every method, so the methods' spread doesn't show this error. VASP repeated three of them in all but RPBE, and was a further 0.05 to 0.36 eV uphill (2% to 13% of the error). In rev-vdW-DF2, 93 differences between them of over 0.3 eV (5.1 on average) were 15% off, and 95% had the right sign. So rev-vdW-DF2 missed our pass mark (0.5 eV and 15%). For 3 that burn two precursors' ligands, the mean absolute error was 5.53 eV (8.9% of the mean size) in rev-vdW-DF2, 4.46 (7.1%) in r²SCAN+rVV10, 5.67 (9.1%) in optB88-vdW and 4.88 (7.8%) in RPBE. So rev-vdW-DF2 missed our pass mark (the same).", "Against 15 barriers of small molecules on Ru, Rh, Ir and NiAl, derived from measurements (three are those of functionals that match molecular beams, one of them RPBE), the mean absolute error was 0.41 eV (46% of the mean size) in rev-vdW-DF2, 0.50 (55%) in r²SCAN+rVV10, 0.35 (39%) in optB88-vdW and 0.16 (18%) in RPBE. On average rev-vdW-DF2 put the 7 from the gas 0.56 eV (77%) too low, the 5 splittings on the surface 0.29 eV (31%) too low and the 3 recombinations 0.28 eV (22%) too high. In rev-vdW-DF2, 29 differences between them of over 0.2 eV (0.87 on average) were 58% off, and 86% had the right sign. So rev-vdW-DF2 missed our pass mark (0.2 eV and 25%, with differences under 50% off and 85% right in sign). RPBE met it. Trends between faces are barely tested. No measured case had a halogen, a precursor or a large ligand, or was on Mo or a silicide.", "Against 9 binding energies of H, O and small molecules on Ru, Rh and Ir, derived from measurements, the mean absolute error was 0.33 eV (29% of the mean size) in rev-vdW-DF2, 0.49 (43%) in r²SCAN+rVV10, 0.33 (29%) in optB88-vdW and 0.29 (25%) in RPBE. In rev-vdW-DF2, all of them were too strong. RPBE's error is mostly that of NH₃ and two alkanes, which it binds too weakly or not at all. In rev-vdW-DF2, 7 differences between them of over 0.2 eV (0.61 on average) were 25% off, and 100% had the right sign. So rev-vdW-DF2 missed our pass mark (0.2 eV and 25%, with differences under 50% off and 85% right in sign). Trends between faces are barely tested. No measured case had a halogen, a precursor or a large ligand, or was on Mo or a compound."], "this_network": {"fragments": 51, "steps": {"with a saddle": 90, "with no saddle on their lowest proposed path": 10, "with an estimated top": 8, "dropped, since a fragment of theirs falls apart by itself": 1, "left out for want of a value": 4}, "layers": 7, "left_out": ["Ti(NH2)I4* + H* → Ti(NH2)I3* + HI*", "Ti(NH3)I3* → Ti(NH2)(HI)I2*", "Ti(NH2)I2* → Ti(HI)(NH)I*", "Ti(NH2)I* → Ti(HI)(NH)*"]}, "how_steps_are_given": "Each functional's list is the reaction energy and the barrier (electronic, in eV), and log10 of the rate constant per second at 200, 300 and 400 °C. All are for the bare face, and count from reactants that lie apart, so crowding changes them. A rate is the constant times each reactant's coverage, and a landing's is for one site at its dose's pressure. The bonds and the prefactor are rev-vdW-DF2's, and the prefactor goes with the electronic barrier at 300 °C. The lists of fastest steps rank only scissions, chosen transfers and desorption, and not additions or most other reverse steps, which may be faster.", "cycle": {"simulation": "rev-vdW-DF2's at 400 °C", "outcome": "no growth of TiN", "route": "A closed route for one unit of film, which doesn't run at any useful rate. It's pieced together from the commonest steps in any of that simulation's cycles, with a preference for taking up a co-reactant and for ordinary by-products.", "net": {"reaction": "TiI4(g) + N2H4(g) → TiN(s) + 1/2 N2(g) + 4 HI(g)", "electronic energy, and free energy at 200, 300 and 400 °C with each gas at 1 bar, in eV": {"rev-vdW-DF2": [0.46, -1.59, -1.9, -2.2], "r²SCAN+rVV10": [0.64, -1.41, -1.71, -2.02], "optB88-vdW": [0.54, -1.51, -1.81, -2.12], "RPBE": [0.93, -1.12, -1.42, -1.73]}, "agreement": "The functionals agree on the sign at 300 °C, where they differ by up to 0.48 eV, or 28% of its mean size."}, "doses": [{"dose": "TiI4", "sum": "TiI4(g) → TiI3* + I*", "steps": [{"step": "TiI4(g) → TiI4*", "rev-vdW-DF2": [-1.92, 0.0, 3.5, 3.5, 3.5], "r²SCAN+rVV10": [-2.62, 0.0, 3.5, 3.5, 3.5], "optB88-vdW": [-2.16, 0.0, 3.5, 3.5, 3.5], "RPBE": [-0.71, 0.0, 3.5, 3.5, 3.5]}, {"step": "TiI4* → TiI3* + I*", "note": "Its top is the highest of several saddles.", "rev-vdW-DF2": [-1.39, 0.03, 11.7, 11.8, 11.8], "r²SCAN+rVV10": [-1.43, 0.03, 11.7, 11.8, 11.8], "optB88-vdW": [-1.34, 0.04, 11.6, 11.7, 11.7], "RPBE": [-0.9, 0.19, 10.0, 10.3, 10.6], "bonds_at_the_saddle": "Ti–I 2.71 Å", "log10_prefactor": 12.0}]}, {"dose": "N2H4", "sum": "TiI3* + N2H4(g) + I* → TiN(s) + 1/2 N2(g) + 4 HI(g)", "steps": [{"step": "N2H4(g) → N2H4*", "rev-vdW-DF2": [-1.09, 0.0, 5.2, 5.1, 5.1], "r²SCAN+rVV10": [-1.19, 0.0, 5.2, 5.1, 5.1], "optB88-vdW": [-1.13, 0.0, 5.2, 5.1, 5.1], "RPBE": [-0.27, 0.0, 3.2, 2.9, 2.8]}, {"step": "N2H4* → NH2NH* + H*", "times": "1/2", "rev-vdW-DF2": [0.39, 0.71, 6.4, 7.4, 8.2], "r²SCAN+rVV10": [0.16, 0.67, 6.7, 7.7, 8.4], "optB88-vdW": [0.26, 0.73, 6.1, 7.2, 8.0], "RPBE": [0.3, 0.76, 5.8, 7.0, 7.8], "bonds_at_the_saddle": "N–H 1.45 Å", "log10_prefactor": 13.6}, {"step": "N2H4* → 2 NH2*", "times": "1/2", "rev-vdW-DF2": [-1.46, 0.41, 9.9, 10.5, 10.9], "r²SCAN+rVV10": [-1.8, 0.47, 9.2, 10.0, 10.5], "optB88-vdW": [-1.63, 0.35, 10.5, 11.0, 11.4], "RPBE": [-1.76, 0.4, 10.0, 10.6, 11.0], "bonds_at_the_saddle": "N–N 1.79 Å", "log10_prefactor": 14.1}, {"step": "TiI3* + NH2* → Ti(NH2)I3*", "rev-vdW-DF2": [-1.54, 0.13, 10.6, 10.9, 11.0], "r²SCAN+rVV10": [-1.45, 0.18, 10.1, 10.4, 10.7], "optB88-vdW": [-1.5, 0.14, 10.5, 10.8, 11.0], "RPBE": [-1.24, 0.3, 8.8, 9.4, 9.8], "bonds_at_the_saddle": "Ti–N 4.12 Å", "log10_prefactor": 12.0}, {"step": "Ti(NH2)I3* → Ti(NH)I3* + H*", "rev-vdW-DF2": [0.73, 1.27, 0.9, 3.0, 4.5], "r²SCAN+rVV10": [0.58, 1.32, 0.4, 2.6, 4.2], "optB88-vdW": [0.63, 1.34, 0.2, 2.4, 4.0], "RPBE": [0.67, 1.36, 0.0, 2.3, 3.9], "bonds_at_the_saddle": "N–H 1.39 Å", "log10_prefactor": 14.2}, {"step": "Ti(NH)I3* → Ti(NH)I2* + I*", "rev-vdW-DF2": [0.35, 0.45, 7.8, 8.7, 9.3], "r²SCAN+rVV10": [0.32, 0.47, 7.6, 8.5, 9.1], "optB88-vdW": [0.32, 0.43, 8.1, 8.9, 9.4], "RPBE": [0.03, 0.37, 8.7, 9.4, 9.9], "bonds_at_the_saddle": "Ti–I 4.25 Å", "log10_prefactor": 12.7}, {"step": "Ti(NH)I2* → TiNI2* + H*", "rev-vdW-DF2": [0.75, 1.23, 0.5, 2.5, 4.0], "r²SCAN+rVV10": [0.59, 1.25, 0.2, 2.3, 3.8], "optB88-vdW": [0.65, 1.29, -0.2, 2.0, 3.5], "RPBE": [0.7, 1.31, -0.5, 1.8, 3.4], "bonds_at_the_saddle": "N–H 1.36 Å", "log10_prefactor": 13.3}, {"step": "TiNI2* → TiNI* + I*", "rev-vdW-DF2": [1.02, 1.31, -1.4, 1.0, 2.7], "r²SCAN+rVV10": [0.86, 1.29, -1.2, 1.2, 2.9], "optB88-vdW": [0.97, 1.29, -1.2, 1.2, 2.9], "RPBE": [0.82, 1.34, -1.7, 0.8, 2.5], "bonds_at_the_saddle": "Ti–I 4.55 Å", "log10_prefactor": 12.5}, {"step": "TiNI* → TiN* + I*", "note": "Its lowest proposed path had no saddle. Any further barrier is the height of a pose on that path over the lowest one.", "rev-vdW-DF2": [0.95, 1.03, 2.2, 4.2, 5.6], "r²SCAN+rVV10": [1.12, 1.23, 0.0, 2.4, 4.1], "optB88-vdW": [0.94, 1.02, 2.3, 4.2, 5.6], "RPBE": [0.99, 1.13, 1.1, 3.3, 4.8], "log10_prefactor": 13.2}, {"step": "NH2NH* → NHNH* + H*", "times": "1/2", "rev-vdW-DF2": [0.51, 1.06, 2.6, 4.4, 5.6], "r²SCAN+rVV10": [0.44, 1.13, 2.0, 3.8, 5.1], "optB88-vdW": [0.43, 1.13, 1.9, 3.8, 5.1], "RPBE": [0.51, 1.18, 1.5, 3.4, 4.7], "bonds_at_the_saddle": "N–H 1.39 Å", "log10_prefactor": 13.7}, {"step": "NHNH* → NHN* + H*", "times": "1/2", "rev-vdW-DF2": [0.93, 1.52, -1.9, 0.7, 2.5], "r²SCAN+rVV10": [0.83, 1.52, -2.0, 0.6, 2.5], "optB88-vdW": [0.84, 1.57, -2.5, 0.2, 2.1], "RPBE": [0.88, 1.58, -2.6, 0.1, 2.0], "bonds_at_the_saddle": "N–H 1.36 Å", "log10_prefactor": 14.0}, {"step": "NHN* → N2* + H*", "times": "1/2", "rev-vdW-DF2": [-0.43, 0.59, 8.0, 9.0, 9.7], "r²SCAN+rVV10": [-0.47, 0.68, 7.0, 8.1, 9.0], "optB88-vdW": [-0.49, 0.61, 7.8, 8.8, 9.5], "RPBE": [-0.68, 0.45, 9.4, 10.2, 10.7], "bonds_at_the_saddle": "N–H 1.10 Å", "log10_prefactor": 14.1}, {"step": "N2* → N2(g)", "times": "1/2", "rev-vdW-DF2": [0.47, 0.47, 10.4, 11.2, 11.6], "r²SCAN+rVV10": [0.54, 0.54, 9.7, 10.6, 11.1], "optB88-vdW": [0.52, 0.52, 9.9, 10.7, 11.3], "RPBE": [0.09, 0.09, 13.0, 13.1, 13.1], "log10_prefactor": 15.3}, {"step": "TiN* → TiN(s), as at a kink, with no saddle by assumption", "reaction_energy_eV": {"rev-vdW-DF2": -4.02, "r²SCAN+rVV10": -4.18, "optB88-vdW": -3.94, "RPBE": -3.71}}, {"step": "H* + I* → HI*", "times": "4", "rev-vdW-DF2": [1.23, 1.26, 0.3, 2.7, 4.5], "r²SCAN+rVV10": [1.61, 1.64, -3.7, -0.6, 1.6], "optB88-vdW": [1.35, 1.38, -1.0, 1.7, 3.6], "RPBE": [1.29, 1.33, -0.3, 2.2, 4.0], "bonds_at_the_saddle": "I–H 1.65 Å", "log10_prefactor": 13.8}, {"step": "HI* → HI(g)", "times": "4", "rev-vdW-DF2": [0.37, 0.37, 11.2, 11.7, 12.1], "r²SCAN+rVV10": [0.43, 0.43, 10.5, 11.1, 11.6], "optB88-vdW": [0.43, 0.43, 10.5, 11.2, 11.6], "RPBE": [-0.07, 0.0, 13.0, 13.1, 13.1], "log10_prefactor": 15.0}]}]}, "competing_reactions": {"fastest_steps_of_each_reactant_and_ligand": {"TiI4*": [{"step": "TiI4* → TiI3* + I*", "values": "as above"}, {"step": "TiI4* + H* → TiI3* + HI*", "note": "Its top is the highest of several saddles.", "rev-vdW-DF2": [-0.15, 0.31, 7.5, 8.3, 8.8], "r²SCAN+rVV10": [0.19, 0.43, 6.2, 7.2, 7.9], "optB88-vdW": [0.01, 0.42, 6.3, 7.3, 7.9], "RPBE": [0.39, 0.54, 5.0, 6.2, 7.0], "bonds_at_the_saddle": "Ti–I 2.69 Å, I–H 2.85 Å", "log10_prefactor": 11.0}, {"step": "TiI4* → TiI4(g)", "rev-vdW-DF2": [1.92, 1.92, -2.7, 0.7, 3.0], "r²SCAN+rVV10": [2.62, 2.62, -10.1, -5.4, -2.2], "optB88-vdW": [2.16, 2.16, -5.3, -1.4, 1.2], "RPBE": [0.71, 0.71, 10.3, 11.4, 12.2], "log10_prefactor": 17.6}], "N2H4*": [{"step": "N2H4* → 2 NH2*", "values": "as above"}, {"step": "N2H4* → N2H4(g)", "rev-vdW-DF2": [1.09, 1.09, 6.3, 8.1, 9.3], "r²SCAN+rVV10": [1.19, 1.19, 5.2, 7.2, 8.6], "optB88-vdW": [1.13, 1.13, 5.8, 7.7, 9.0], "RPBE": [0.27, 0.27, 13.0, 13.1, 13.1], "log10_prefactor": 17.7}, {"step": "N2H4* → NH2NH* + H*", "values": "as above"}]}, "the_precursor_alone": {"about": "One dose and purge of the precursor on the clean face at 400 °C, in rev-vdW-DF2's simulation.", "gases_given_off_less_taken_up_per_nm2": {"TiI4(g)": -1.7, "TiI3(g)": 0.7, "I2(g)": 0.0076}, "left_on_each_nm2": {"I*": 1.6, "TiI3*": 0.96}, "one_of_its_routes": "TiI4(g) → TiI3* + I*", "steps": [{"step": "TiI4(g) → TiI4*", "values": "as above"}, {"step": "TiI4* → TiI3* + I*", "values": "as above"}]}, "by_thermodynamics": {"about": "Each reactant's most favourable overall reaction by itself or with the film, whatever its rate, among the calculated solids and this network's gases, by rev-vdW-DF2's free energy at 300 °C.", "TiI4": "none", "N2H4": {"reaction": "N2H4(g) → 2 H2(g) + N2(g)", "electronic energy, and free energy at 200, 300 and 400 °C with each gas at 1 bar, in eV": {"rev-vdW-DF2": [-0.21, -1.88, -2.13, -2.38], "r²SCAN+rVV10": [-0.06, -1.73, -1.98, -2.23], "optB88-vdW": [-0.34, -2.0, -2.25, -2.51], "RPBE": [-0.4, -2.07, -2.32, -2.57]}, "agreement": "The functionals agree on the sign at 300 °C, where they differ by up to 0.34 eV, or 16% of its mean size."}}, "decomposition_in_the_gas": {"method": "Single points in Gaussian bases in our DFT code, on PBE0-D3(BJ) structures, for the single steps that a search with the learned potential OrbMol-v2 found likeliest. Saddles have transition-state theory's rates, and bonds that break without one a ceiling, from rejoining at every collision. The rates are for 10 Pa of the vapour in 100 Pa of N2, and are forward ones alone, so less is lost where the products rejoin. Surfaces, chains and routes of several steps aren't counted, and can be far faster. Against 5 measured rates of silanes' and aluminium alkyls' eliminations at high pressure, the rates were off by a mean factor of 18.1 in ωB97M-V, 19.8 in PBE0-D3(BJ) and 86.0 in r²SCAN-D4. As free-energy barriers, in ωB97M-V, 8 differences between them of over 0.2 eV (0.68 on average) were 29% off, and 100% had the right sign. So ωB97M-V missed our pass mark (tenfold, with differences under 50% off and 85% right in sign). No transition metal's rate was checked, nor the slowing at low pressure. These rates aren't in the simulation.", "TiI4": {"fastest_at_400_°C": "TiI4 → TiI3 + I", "doubts": ["Some of these results are doubtful; see the notes after them."], "log10 of a ceiling on the calculated channels' forward rate per second at 200, 300 and 400 °C": {"ωB97M-V": [-5.8, -2.7, -0.6], "PBE0-D3(BJ)": [-9.5, -5.7, -3.1], "r²SCAN-D4": [-12.3, -7.9, -4.9], "ωB97M(2)": [-12.8, -8.3, -5.2], "CCSD(T)": [-11.4, -7.2, -4.3]}, "notes_on_the_results": {"doubts": ["ωB97M-V's energy of TiI4 → TiI3 + I is 59 kJ/mol below CCSD(T)'s 280 (both electronic), so the main value is unsure."]}}, "N2H4": {"fastest_at_400_°C": "N2H4 → 2 NH2", "doubts": ["The total lacks N2H4 → NHNH + H2, which has no rate but may be faster."], "log10 of a ceiling on the calculated channels' forward rate per second at 200, 300 and 400 °C": {"ωB97M-V": [-16.7, -11.6, -8.0], "PBE0-D3(BJ)": [-16.1, -11.1, -7.6], "r²SCAN-D4": [-13.5, -9.0, -5.9], "ωB97M(2)": [-16.8, -11.7, -8.1], "CCSD(T)": [-15.6, -10.7, -7.3]}}}}, "simulated_growth": {"about": "Simulated every 25 °C. Growth is the metal's atoms a nm² in the last cycle, and counts from 0.15. It's unlimited, as in chemical vapour deposition, if it's over 30 or if a dose of the precursor by itself still deposits over a quarter as much after 200 to 1,900 s of it, on the shared steps, which lack any traps or routes that this cycle's add. That deposit may then still be changing, by tenfold or more. What one reactant deposits otherwise is named at about that share, and etching is a net loss of the metal. Such rates assume an endless supply of gas. Self-limited growth needn't be saturated, since the cycle may clear the residues that stop a reactant by itself. A window is where growth is self-limited, the metal's share of the deposit is within 9 at.% of the film's, the precursor doesn't go on depositing with its residues, and no foreign solid is named. One is named only if it's favoured at the end of every dose (in unlimited growth, of the precursor's), among the elements and the incomplete set of compounds, nearly all binary, that were calculated. The face also has to hold over one atom a nm² of each of its foreign elements, even if only in whole ligands, so a solid may be favoured within a window too. Of several, the one that gains most for each of its atoms is named, though another may be more stable. All four functionals put every checked deposition from a halide, a carbonyl or RuO4 too far uphill, by about half of its enthalpy's mean size, so a lack of growth, or etching, may be false even where they agree.", "doubt": "On a nitride the model has only some of the states through which a real cycle may run, and the metal has to lose its halogens and organic ligands before it joins the film. That can decide the outcome, so a lack of growth may be false. Whether the film grows up to 400 °C in rev-vdW-DF2 is reversed if a metal atom can join or leave the film with one halogen, as at a kink.", "rev-vdW-DF2": {"outcomes": {"50 to 650 °C": "no growth of TiN"}, "°C": [100, 150, 200, 250, 300, 350, 400], "Ti in a cycle": [0, 0, 0, 0, 0, 0, 0], "N in a cycle": [0, 0, 0, 0, 0, 0, 0], "Ti from the precursor alone": [0, 0, 0, 0, 0, 0, 0], "at_400_°C_where_the_cycles_give_no_growth": {"left_on_each_nm2": {"TiNI3*": 1.1, "I*": 0.71, "Ti(NH)I3*": 0.21, "TiNI2*": 0.15}, "most_limiting_step": "NH* + N* → NHN*, in the dose and purge of N2H4. Its barrier on the bare face is 1.29 eV. Made ten times faster both ways, it raises the growth a few cycles later from 0.0039 to 0.032, the most of 30 tried that pile up no residue. Over the last 20 of 200 more cycles the mean growth is 0.031 with that haste, and 0.0039 without."}}, "r²SCAN+rVV10": {"outcomes": {"50 to 650 °C": "no growth of TiN"}, "°C": [100, 150, 200, 250, 300, 350, 400], "Ti in a cycle": [0, 0, 0, 0, 0, 0, 0], "N in a cycle": [0, 0, 0, 0, 0, 0, 0], "Ti from the precursor alone": [0, 0, 0, 0, 0, 0, 0], "at_400_°C_where_the_cycles_give_no_growth": {"left_on_each_nm2": {"TiNI3*": 1.8, "I*": 0.71}, "most_limiting_step": "The face is still slowly filling with I, of which the doses remove less than they bring."}}, "optB88-vdW": {"outcomes": {"50 to 650 °C": "no growth of TiN"}, "°C": [100, 150, 200, 250, 300, 350, 400], "Ti in a cycle": [0, 0, 0, 0, 0, 0, 0], "N in a cycle": [0, 0, 0, 0, 0, 0, 0], "Ti from the precursor alone": [0, 0, 0, 0, 0, 0, 0], "at_400_°C_where_the_cycles_give_no_growth": {"left_on_each_nm2": {"I*": 1.5, "TiNI3*": 1.1}, "most_limiting_step": "NH* + N* → NHN*, in the dose and purge of N2H4. Its barrier on the bare face is 1.36 eV. Made ten times faster both ways, it raises the growth a few cycles later from 0.00041 to 0.01, the most of 3 tried that pile up no residue. Over the last 20 of 200 more cycles the mean growth is 0.0089 with that haste, and 0.0011 without."}}, "RPBE": {"outcomes": {"50 to 650 °C": "no growth of TiN"}, "°C": [100, 150, 200, 250, 300, 350, 400], "Ti in a cycle": [0, 0, 0, 0, 0, 0, 0], "N in a cycle": [0, 0, 0, 0, 0, 0, 0], "Ti from the precursor alone": [0, 0, 0, 0, 0, 0, 0], "at_400_°C_where_the_cycles_give_no_growth": {"left_on_each_nm2": {"I*": 1.8, "NH*": 0.14}, "most_limiting_step": "I* → I(g), in the dose and purge of TiI4. Its barrier on the bare face is 2.56 eV. Made ten times faster both ways, it raises the growth a few cycles later from 0.00032 to 0.0015, the most of 28 tried that pile up no residue. Over the last 20 of 200 more cycles the mean growth is 0.0013 with that haste, and 0.00032 without."}}, "rev-vdW-DF2, if every adsorbate crowds every other": {"50 to 650 °C": "no growth of TiN"}, "rev-vdW-DF2, if a metal atom can join or leave the film with one halogen, as at a kink": {"50 to 350 °C": "no growth of TiN", "375 to 400 °C": "self-limited growth", "425 to 650 °C": "no growth of TiN"}}, "one_simulated_cycle": {"about": "Cycle 69 of rev-vdW-DF2's simulation at 400 °C, on each nm². Only the largest amounts are given.", "doses": [{"dose": "TiI4", "gases_given_off_less_taken_up": {"TiI4(g)": -0.61, "TiI3(g)": 0.6, "HI(g)": 0.12, "I2(g)": 0.011}, "left_after_its_purge": {"TiNI3*": 1.4, "I*": 1.1, "Ti(NH)I3*": 0.091}, "change_in_solids": {}}, {"dose": "N2H4", "gases_given_off_less_taken_up": {"NH3(g)": 7400000, "N2H4(g)": -5600000, "N2(g)": 1800000, "NHNH(g)": 11000, "HI(g)": 0.47, "H2(g)": 0.088}, "left_after_its_purge": {"TiNI3*": 1.1, "I*": 0.71, "Ti(NH)I3*": 0.21, "TiNI2*": 0.15}, "change_in_solids": {}}]}, "simulated_window_up_to_400_°C": {"rev-vdW-DF2": "none", "r²SCAN+rVV10": "none", "optB88-vdW": "none", "RPBE": "none", "agreement": "No functional has one.", "rev-vdW-DF2, if every adsorbate crowds every other": "none", "rev-vdW-DF2, if the steps whose tops weren't found have no barrier": "none", "rev-vdW-DF2, if a metal atom can join or leave the film with one halogen, as at a kink": "375 to 400 °C"}}